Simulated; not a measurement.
{"formula": "Hf5Al3", "space_group": "P6_3/mcm", "property": "Raman spectrum", "method": {"name": "harmonic modes at Γ, from force constants by displacements in r²SCAN", "program": "The DFT code, with our own scripts for the modes and their symmetries", "known_error": "In our tests on 8 metals, half of 23 measured Raman lines were met within 2.1%, but three were 13 to 15% off; none of those crystals had an imaginary mode at Γ."}, "notes": ["The lines' areas aren't calculated.", "Scattering by magnons is left out.", "A negative frequency is an imaginary one.", "The k-points can move a metal's low modes far: in our tests a denser mesh raised one by half in one metal, and made a large imaginary one real in another.", "The values leave out spin–orbit coupling."], "caution": "Some of these results are doubtful; see the notes after them.", "values": {"lines_allowed_by_symmetry": 10, "strongest_line_cm-1": null, "strongest_line_percent_of_area": null, "strongest_line_efficiency_1e-9_per_cm_per_sr": null, "total_efficiency_1e-9_per_cm_per_sr": null, "lines": [{"frequency_cm-1": -46, "symmetry": "E1g", "kinetic_energy_and_motion": "Hf 84%, Al 16%"}, {"frequency_cm-1": 75, "symmetry": "E1g", "kinetic_energy_and_motion": "Hf 100%"}, {"frequency_cm-1": 85, "symmetry": "E2g", "kinetic_energy_and_motion": "Hf 99%"}, {"frequency_cm-1": 89, "symmetry": "E2g", "kinetic_energy_and_motion": "Hf 95%"}, {"frequency_cm-1": 113, "symmetry": "A1g", "kinetic_energy_and_motion": "Hf 98%"}, {"frequency_cm-1": 119, "symmetry": "E2g", "kinetic_energy_and_motion": "Hf 97%"}, {"frequency_cm-1": 238, "symmetry": "E1g", "kinetic_energy_and_motion": "Al 83%, Hf 17%"}, {"frequency_cm-1": 302, "symmetry": "A1g", "kinetic_energy_and_motion": "Al 98%"}, {"frequency_cm-1": 312, "symmetry": "E2g", "kinetic_energy_and_motion": "Al 94%"}, {"frequency_cm-1": 342, "symmetry": "E2g", "kinetic_energy_and_motion": "Al 99%"}], "optical_modes_by_where_symmetry_allows_them": {"Raman": "2A1g + 3E1g + 5E2g", "infrared": "2A2u + 4E1u", "neither Raman nor infrared": "3A2g + B1g + 3B1u + 2B2g + 2B2u + 3E2u"}}, "structure": {"cell": {"a": 8.088, "c": 5.683}, "sites": [["Hf", "4d", "1/3", "2/3", 0], ["Hf", "6g", 0.239, 0, 0.25], ["Al", "6g", 0.6037, 0, 0.25]], "relaxed_in": "r²SCAN", "starting_structure": "a calculated one from the Materials Project"}, "ground_state": {"method": "r²SCAN", "program": "dft", "energy_above_hull_meV_per_atom": 49, "magnetic_order": "ferromagnetic", "kind_of_order_is_decided_in_this_method": false}, "notes_on_the_results": {"notes": ["In r²SCAN the crystal has no gap, so any laser would be in resonance.", "An imaginary frequency means that in r²SCAN the crystal would distort along that vibration. Moving the atoms along the vibration at 46i cm⁻¹ would lower the space group to C2/c or C2/m, or further, depending on how its components are combined.", "Its harmonic spectrum, by frozen waves, has a mode of 47i cm⁻¹ at M, so the crystal may distort at 0 K, and all of this is for the undistorted structure. r²SCAN can invent an imaginary mode in a magnetic metal: in our test it gave a stable ferromagnet (hcp Co) a large one, in two programs.", "The remaining notes are on the crystal's structure and ground state.", "Learned potentials relaxed some other structures of this formula and put them higher, and DFT didn't calculate them, so one may still be lower.", "The magnetic order is undecided, since the lowest states are too close to rank with confidence. DFT often gives a metal weak moments that the real one lacks, so this one's may not be real."]}, "run_times": {"this_property": ["r²SCAN finite-difference Γ-point phonons with their ground state (16 atoms, 324 k-points, spin-polarised): 11 min on 16 vCPUs (AMD EPYC)."]}}